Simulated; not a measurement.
{"formula": "Ba2Au4ZnSi3", "space_group": "P-4m2", "property": "Bader charges", "method": {"name": "r²SCAN, with Bader's analysis of the density", "program": "our DFT code", "known_error": "In our tests on over 100 crystals, our DFT code's and VASP's mean charges of an element differed by 0.01 e in the median, and by about 0.3 e at most, in perchlorates, where our DFT code's match a calculation with all the electrons."}, "notes": ["Sites are numbered by element in the order of the structure's list, and are given only where an element's atoms differ by 0.05 e or more.", "A Bader charge is not an oxidation state: in a salt it's usually smaller, and in an alloy it also counts how the atoms share the space.", "Our own script averages the atoms' charges, and gives any maximum of the density on a bond between two like atoms of a non-metal or metalloid to those atoms.", "Electrons between the atoms, as in an electride, count as an atom's unless the density has a maximum there.", "The values leave out spin–orbit coupling."], "structure": {"cell": {"a": 4.556, "c": 10.354}, "sites": [["Ba", "2g", 0, 0.5, 0.2513], ["Au", "1a", 0, 0, 0], ["Au", "1b", 0.5, 0.5, 0], ["Au", "2g", 0, 0.5, 0.623], ["Zn", "1c", 0.5, 0.5, 0.5], ["Si", "1d", 0, 0, 0.5], ["Si", "2g", 0, 0.5, 0.8754]], "relaxed_in": "r²SCAN", "starting_structure": "a calculated one from the Alexandria database"}, "values": {"mean_charges_e": {"Ba": 1.29, "Au": -0.93, "Zn": 0.4, "Si": 0.25}, "charges_of_unlike_sites_e": {"Au1": -0.79, "Au2": -0.79, "Au3": -1.08}, "mean_basin_volumes_Å3": {"Ba": 24.2, "Au": 24.9, "Zn": 14.7, "Si": 17.4}}, "ground_state": {"method": "r²SCAN", "program": "our DFT code", "energy_above_hull_meV_per_atom": 42, "magnetic_order": "none"}, "run_times": {"this_property": ["Our DFT code, r²SCAN single point with Bader charges (10 atoms, 432 k-points): 45 s on 4 vCPUs (AMD EPYC)."]}}